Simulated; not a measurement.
{"formula": "YRu2GeP", "space_group": "I4mm", "property": "electric field gradients and quadrupole couplings", "method": {"name": "r²SCAN", "program": "dft", "known_error": "In our tests on 74 crystals, 83 quadrupole couplings of various elements lay typically 10% from the measured ones, and within 25% four times in five, though small ones can be far off."}, "notes": ["The gradients are for atoms at rest. Vzz is the tensor's principal value of largest size. A coupling is the size of eQVzz/h, for the isotope's tabulated quadrupole moment Q (Stone, IAEA, INDC(NDS)-0833, 2021)."], "caution": "Some of these results are doubtful; see the notes after them.", "structure": {"cell": {"a": 4.126, "c": 9.725}, "sites": [["Y", "2a", 0, 0, 0], ["Ru", "4b", 0, 0.5, 0.2408], ["Ge", "2a", 0, 0, 0.3755], ["P", "2a", 0, 0, 0.6332]], "relaxed_in": "r²SCAN", "starting_structure": "a calculated one from the Open Quantum Materials Database"}, "values": {"sites": {"Y": {"Vzz_1e21_V_per_m2": -6.63, "asymmetry": 0.0}, "Ru": {"Vzz_1e21_V_per_m2": 2.28, "asymmetry": 0.46, "isotope": "101Ru", "quadrupole_coupling_size_MHz": 25.4, "highest_NQR_line_MHz": 7.33}, "Ge": {"Vzz_1e21_V_per_m2": 6.18, "asymmetry": 0.0, "Vzz_axis": "along c (towards a neighbouring P)", "isotope": "73Ge", "quadrupole_coupling_size_MHz": 29.3, "highest_NQR_line_MHz": 4.88}, "P": {"Vzz_1e21_V_per_m2": 3.56, "asymmetry": 0.0}}}, "ground_state": {"method": "r²SCAN", "program": "dft", "energy_above_hull_meV_per_atom": 0, "magnetic_order": "none"}, "notes_on_the_results": {"notes": ["By Löwdin's projections, Ge's p orbital along the axis of Vzz holds 0.89 electrons, and the two across it 1.02 each on average. These counts move charge from anions to cations, so they compare only between sites with like neighbours, and to about 0.03 electron. In our tests an imbalance of under 0.2 electron followed the gradient poorly.", "At Y, Ru and P, a coarser mesh of k-points may change the gradient by up to a quarter, or by 0.04 × 10²¹ V/m² where it is small."]}, "run_times": {"this_property": ["r²SCAN single point with electric field gradients, 2 runs (5 atoms): 23 s (2,304 k-points) and 39 s (4,800 k-points) on 4 vCPUs (AMD EPYC).", "r²SCAN single point (5 atoms, 1,125 k-points): 18 s on 4 vCPUs (AMD EPYC).", "Together these used 5.3 vCPU-minutes."]}}